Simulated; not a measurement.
{"formula": "Li2IrO3", "space_group": "C2/m", "property": "lattice thermal conductivity", "of": {"temperature_K": 300}, "method": {"name": "harmonic phonons by finite displacements in r²SCAN", "program": "Our DFT code for the forces and phonopy 4.13 for the interpolation, with our own scripts for the force constants and sums", "known_error": "In our tests of r²SCAN, 11 of 136 crystals with a measured structure had an imaginary mode, and in 7 crystals whose lowest mode was at 20i to 73i cm⁻¹, VASP's lay within 9 cm⁻¹ of it."}, "notes": ["Its magnetic state has less symmetry than its space group, as has any distortion that comes with it, which can split modes, and where it makes two kinds of one named point, the softer is listed.", "Wavevectors q are in the reciprocal axes of the conventional cell.", "The values leave out spin–orbit coupling.", "The remaining notes are on the crystal's structure and ground state.", "With spin–orbit coupling a gap in r²SCAN is usually too narrow, so it needn't be nearer the real one than the gap without.", "r²SCAN can choose the wrong magnetic order, or give one to a crystal that really has none."], "caution": "Some of these results are doubtful; see the notes after them.", "structure": {"cell": {"a": 5.051, "b": 8.872, "c": 5.097, "beta": 108.97}, "sites": [["Li", "2a", 0, 0, 0], ["Li", "2d", 0, 0.5, 0.5], ["Li", "4g", 0, 0.3426, 0], ["Ir", "4h", 0, 0.17, 0.5], ["O", "4i", 0.2334, 0, 0.7318], ["O", "8j", 0.25, 0.1702, 0.2613]], "relaxed_in": "r²SCAN", "starting_structure": "a calculated one from the Open Quantum Materials Database"}, "values": {"conductivity_W_per_m_K": null}, "ground_state": {"method": "r²SCAN", "program": "our DFT code", "energy_above_hull_meV_per_atom": 17, "magnetic_order": "antiferromagnetic", "kind_of_order_is_decided_in_this_method": false}, "notes_on_the_results": {"notes": ["No conductivity was calculated, since the Boltzmann equation needs every phonon to be real.", "With so small a gap the electrons are smeared by 0.15 eV, as a metal's are, which can put some of them across it.", "There are imaginary modes at 5 of the 8 wavevectors that were calculated. The lowest calculated mode is 117i cm⁻¹ at q = (1/2, 1/2, 0). It has 71% of its kinetic energy on Ir and 27% on O. O moves furthest. So the crystal would distort at 0 K, unless zero-point motion prevents it. Heat can make such a structure stable, which harmonic phonons can't show.", "The remaining notes are on the crystal's structure and ground state.", "The crystal lies 17 meV per atom above another structure of this formula, one built by analogy with a form of Li₂RhO₃, in space group C2/m too, with much the same sites.", "Another structure of this formula, one from the Materials Project in space group P-1, lies 8 meV per atom below the crystal.", "In the search of magnetic orders, one start lost its moments as it relaxed, and ended about 19 meV per atom below the ground state that is given, in another structure. So the crystal has a lower form.", "In its magnetic order, a distortion strains the crystal by up to 2.2% and shifts atoms by up to 0.06 Å, which is averaged out in the structure that is given.", "Without a U, the gap in r²SCAN of a compound with moments on an open d shell can be several times too narrow.", "The moments vanish in a run with spin–orbit coupling, so the magnetic order that is given may exist only without it."]}, "run_times": {"this_property": ["Our DFT code, r²SCAN single point, 178 runs (spin-polarised): from 26 s (24 atoms, 400 k-points) to 9.6 min (48 atoms, 200 k-points) on 16 vCPUs, summing to 6.6 h.", "phonopy, phonon spectrum and thermal properties from given force constants (12 atoms): 3 s on 4 vCPUs (Intel Xeon).", "phonopy, phonon density of states from given force constants (12 atoms): 2 s on 4 vCPUs (Intel Xeon).", "Together these used 106 vCPU-hours."]}}